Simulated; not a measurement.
{"formula": "Sr3ScAs3", "space_group": "Cmce", "property": "band gap", "method": {"name": "HSE06, without phonons or spin–orbit coupling, but for the values that name the coupling", "program": "dft", "known_error": "In our tests on 150 semiconductors to which it gave 1 to 4 eV, HSE06 missed the measured gap by 0.3 eV on average, and was up to about 1 eV too narrow in ionic ones."}, "notes": ["Coordinates of k are in the reciprocal axes of the conventional cell."], "caution": "The crystal's structure or ground state is in some doubt; see the notes after the results.", "structure": {"cell": {"a": 19.41, "b": 6.87, "c": 12.73}, "sites": [["Sr", "8f", 0, 0.1587, 0.1563], ["Sr", "16g", 0.1796, 0.1734, 0.8658], ["Sc", "8d", 0.4129, 0, 0], ["As", "8f", 0, 0.222, 0.3973], ["As", "16g", 0.1606, 0.2167, 0.6219]], "relaxed_in": "r²SCAN+rVV10", "starting_structure": "a calculated one from the Alexandria database"}, "values": {"band_gap_eV": 1.93, "gap_type": "direct", "valence_top_at": "zone-boundary point k = (1, 0, 0)", "conduction_bottom_at": "zone-boundary point k = (1, 0, 0)", "least_direct_gap_eV": 1.93, "band_gap_with_spin_orbit_eV": 1.91}, "ground_state": {"method": "r²SCAN+rVV10", "program": "dft", "energy_above_hull_meV_per_atom": 47, "band_gap_eV": 1.52, "magnetic_order": "none"}, "notes_on_the_results": {"notes": ["The gap with spin–orbit coupling is HSE06's, less the 0.02 eV that the coupling takes from the gap in r²SCAN on this structure.", "The remaining notes are on the crystal's structure and ground state.", "The crystal lies 47 meV per atom above another structure of this formula, one built by analogy with a form of Sr₃InP₃, in space group Pnma."]}, "run_times": {"this_property": ["HSE06 single point with band energies (28 atoms, 12 k-points, bands at 4 k-points): 51 s on 32 vCPUs (Intel Xeon).", "r²SCAN single point (28 atoms, 12 k-points): 12 s on 4 vCPUs (AMD EPYC).", "r²SCAN single point (28 atoms, 48 k-points): 12 s on 16 vCPUs (AMD EPYC).", "r²SCAN single point with band energies, 3 runs (28 atoms, 12 k-points): from 13 s (bands at 10 k-points) to 29 s (bands at 38 k-points) on 16 vCPUs (AMD EPYC), summing to 57 s.", "r²SCAN single point with band energies (28 atoms, 12 k-points, bands at 6 k-points): 40 s on 4 vCPUs (Intel Xeon).", "r²SCAN+SOC single point with band energies (28 atoms, 12 k-points, with a search for the band edges over many further k-points): 42 s on 16 vCPUs (AMD EPYC).", "Together these used 60 vCPU-minutes.", "Of these, the runs added for a study of the band edges with spin–orbit coupling (methods run: r²SCAN, r²SCAN+SOC) used 33 vCPU-minutes.", "A calculation may also rest on runs that weren't added for it."]}}